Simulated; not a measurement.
{"formula": "Sr3SbAs", "space_group": "P2_1/c", "property": "Mössbauer parameters", "of": {"nucleus": "121Sb"}, "method": {"name": "r²SCAN+rVV10", "program": "dft", "known_error": "In our tests its isomer shifts missed 16 measured ones by 0.5 mm/s on average, and its quadrupole couplings missed 83 measured ones of various elements, three of them Sb's, by 10% in the median."}, "notes": ["The parameters are for atoms at rest. Velocities are for the γ ray of 37.13 keV. The coupling is eQVzz, for the ground level's tabulated quadrupole moment Q of −543 mb (Stone, IAEA, INDC(NDS)-0833, 2021).", "The isomer shift is against InSb, from the density at the nucleus by a straight line that is fitted to the measured shifts of 16 sites. In our tests that line put InSb itself at +0.47 mm/s, and not at zero. How well it ranks similar crystals hasn't been tested.", "Spin–orbit coupling is left out, which can move the gradients at and beside Sb. In our tests it moved some heavy elements' by next to nothing, and Bi's in Bi₂Se₃ by over half.", "The remaining notes are on the crystal's structure and ground state.", "Without spin–orbit coupling, a narrow gap in r²SCAN+rVV10 of a compound of Sb, Te, Hg or Tl can be too wide as well as too narrow."], "values": {"sites": {"Sb": {"isomer_shift_mm_per_s": 1.43, "quadrupole_coupling_mm_per_s": 1.49, "Vzz_1e21_V_per_m2": -3.4, "asymmetry": 0.7, "Vzz_axis": "at 40° to its shortest bond (to Sr)"}}}, "structure": {"cell": {"a": 9.286, "b": 8.591, "c": 8.911, "beta": 98.97}, "sites": [["Sr", "4e", 0.0545, 0.0062, 0.2206], ["Sr", "4e", 0.2677, 0.1136, 0.585], ["Sr", "4e", 0.3714, 0.7042, 0.483], ["Sb", "4e", 0.413, 0.0659, 0.2639], ["As", "4e", 0.0581, 0.7177, 0.0123]], "relaxed_in": "r²SCAN+rVV10", "starting_structure": "a calculated one from the Alexandria database"}, "ground_state": {"method": "r²SCAN+rVV10", "program": "dft", "energy_above_hull_meV_per_atom": 34, "magnetic_order": "none"}, "notes_on_the_results": {"notes": ["By Löwdin's projections, Sb's valence shell holds 1.46 s and 4.04 p electrons, of which the p orbital along the axis of Vzz holds 1.36 electrons, and the two across it 1.34 each on average. These counts move charge from anions to cations, so they compare only between sites with like neighbours, and to about 0.03 electron. In our tests an imbalance of under 0.2 electron followed the gradient poorly. In a few test crystals an s electron was worth about −19 mm/s of shift, and a p electron +1.", "The remaining notes are on the crystal's structure and ground state.", "Another structure of this formula, one built by analogy with a form of Ca₃SbAs, in space group Pmmn, lies 28 meV per atom below the crystal."]}, "run_times": {"this_property": ["r²SCAN+rVV10 single point with electric field gradients (20 atoms, 60 k-points): 26 s on 16 vCPUs (AMD EPYC).", "r²SCAN+rVV10 single point (20 atoms, 60 k-points): 36 s on 16 vCPUs (AMD EPYC).", "Together these used 17 vCPU-minutes."]}}